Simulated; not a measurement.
{"formula": "Sr3Fe2O6", "space_group": "I4/mmm", "property": "lattice thermal conductivity", "of": {"temperature_K": 600}, "method": {"name": "the phonons' Boltzmann equation with three-phonon, four-phonon and isotope scattering but none by spins, and wave-like tunnelling between branches, on forces from r²SCAN+U", "program": "The DFT code, phono3py 4.13 and FourPhonon 1.3, with our own scripts for the force constants", "known_error": "In our test of r²SCAN near 300 K on 7 crystals with such strongly damped phonons, it was typically a factor of 1.4 from the measured value, and mostly too low. None of those was a metal or a magnet, or held hydrogen."}, "notes": ["The crystal is taken as perfectly ordered, and any mixing of its elements on one kind of site, as in a solid solution, would usually lower the conductivity, and greatly if their masses differ widely.", "The conductivity is a mean over directions, for the perfect lattice as it is at 0 K, whether or not that survives to this temperature.", "The force constants were fitted to the forces in 42 randomly displaced supercells, with Born charges found by perturbation theory with PBEsol+U, on the crystal as relaxed in that, with a U of 3.5 eV on Fe.", "The strongest bonds set the cubic forces' share, which says little of a loosely held atom.", "The carriers' medians are weighted by the heat that each mode carries, and that of the free path needn't be the product of the other two. These medians follow whichever modes still carry the heat, so more scattering can raise them.", "Branches are counted from the lowest at each wavevector.", "The phonons' mesh has 726 wavevectors, and a listed mode's share of the heat is that of all its equivalent wavevectors together. The modes nearest Γ also stand for the longer waves that the mesh misses, so their shares, and those of the lowest frequencies, depend on the mesh. The four-phonon rates are sampled at random, so the lifetime and share of a mode that is scattered mostly that way can be far off.", "Tunnelling between branches is in the conductivity, and is left out of the shares of the heat and of the medians.", "The grains' walls are taken to scatter every phonon. The values by axis within one grain have the bulk crystal's tunnelling.", "An element's sites are numbered in the order in which the structure lists them.", "The heat capacity and the diffusivity too are the vibrations' alone.", "Wavevectors q are in the reciprocal axes of the conventional cell.", "The remaining notes are on the crystal's structure and ground state.", "In our tests on oxides, the gap in r²SCAN with a U missed measured ones by 0.5 eV on average, and was about as often too wide as too narrow.", "r²SCAN+U can choose the wrong magnetic order, or give one to a crystal that really has none."], "caution": "Some of these results are doubtful; see the notes after them.", "values": {"conductivity_W_per_m_K": 2.7, "conductivity_by_axis_W_per_m_K": {"a": 2.9, "b": 2.9, "c": 2.2}, "isotopically_pure_conductivity_W_per_m_K": 2.7, "conductivity_in_100_nm_grains_W_per_m_K": 2.3, "conductivity_by_axis_within_one_100_nm_grain_W_per_m_K": {"a": 2.6, "b": 2.6, "c": 1.8}, "frequency_below_which_heat_is_carried_in_100_nm_grains_cm-1": {"50%": 85, "90%": 384}, "percent_of_heat_by_the_lowest_three_branches_in_100_nm_grains": 53, "lattice_thermal_diffusivity_mm2_per_s": 0.94, "isochoric_heat_capacity_MJ_per_m3_K": 2.85, "heat_carriers": {"median_free_path_nm": 8.7, "median_speed_km_per_s": 3.3, "median_lifetime_ps": 2.5, "percent_of_heat_capacity_that_carries_half_the_heat": 0.99}, "frequency_below_which_heat_is_carried_cm-1": {"50%": 75, "90%": 353}, "percent_of_heat_by_frequency_cm-1": {"0 to 50": 31, "50 to 100": 32, "100 to 150": 8, "150 to 200": 5, "200 to 250": 3, "250 to 300": 5, "300 to 350": 5, "350 to 400": 2, "400 to 450": 3, "over 450": 5}, "percent_of_heat_by_branch": {"1": 21, "2": 20, "3": 19, "4": 3, "5": 4, "6": 0, "7 to 33": 32}, "modes_that_carry_the_most_heat": [{"branch": 3, "at": "q = (1/11, 0, 1/3)", "equivalent_wavevectors": 8, "frequency_cm-1": 57, "speed_km_per_s": 5.7, "lifetime_ps": 6.7, "percent_of_heat": 5.0}, {"branch": 3, "at": "q = (0, 0, 1/3)", "equivalent_wavevectors": 2, "frequency_cm-1": 35, "speed_km_per_s": 6.3, "lifetime_ps": 22, "percent_of_heat": 4.0}, {"branch": 3, "at": "q = (1/11, 0, 0)", "equivalent_wavevectors": 4, "frequency_cm-1": 45, "speed_km_per_s": 5.6, "lifetime_ps": 8.2, "percent_of_heat": 3.8}, {"branch": 2, "at": "q = (1/11, 0, 1/3)", "equivalent_wavevectors": 8, "frequency_cm-1": 39, "speed_km_per_s": 3.9, "lifetime_ps": 8.6, "percent_of_heat": 3.1}, {"branch": 2, "at": "q = (1/11, 0, 0)", "equivalent_wavevectors": 4, "frequency_cm-1": 34, "speed_km_per_s": 4.2, "lifetime_ps": 12, "percent_of_heat": 3.0}, {"branch": 1, "at": "q = (1/11, 0, 0)", "equivalent_wavevectors": 4, "frequency_cm-1": 26, "speed_km_per_s": 3.4, "lifetime_ps": 16, "percent_of_heat": 2.8}, {"branch": 1, "at": "q = (1/11, 0, 1/3)", "equivalent_wavevectors": 8, "frequency_cm-1": 33, "speed_km_per_s": 3.3, "lifetime_ps": 9.7, "percent_of_heat": 2.4}, {"branch": 1, "at": "q = (0, 0, 1/3)", "equivalent_wavevectors": 2, "frequency_cm-1": 18, "speed_km_per_s": 3.3, "lifetime_ps": 34, "percent_of_heat": 1.7}], "heat_capacity_weighted_anharmonic_linewidth_percent_of_frequency": 6.6, "cubic_forces_at_classical_thermal_displacements_percent_of_harmonic": 22, "four_phonon_percent_of_heat_carrying_phonons_scattering": 16, "tunnelling_percent_of_conductivity": 21}, "structure": {"cell": {"a": 3.899, "c": 20.017}, "sites": [["Sr", "2a", 0, 0, 0], ["Sr", "4e", 0, 0, 0.1805], ["Fe", "4e", 0, 0, 0.3977], ["O", "4e", 0, 0, 0.3033], ["O", "8g", 0, 0.5, 0.0843]], "relaxed_in": "r²SCAN+U (U = 2.5 eV on Fe)", "starting_structure": "a calculated one from the Materials Project"}, "ground_state": {"method": "r²SCAN+U", "program": "dft", "energy_above_hull_meV_per_atom": 0, "magnetic_order": "antiferromagnetic"}, "notes_on_the_results": {"notes": ["The forces are those of the antiferromagnetic state that was calculated, at 0 K. Its spins then have less symmetry than the crystal, so the fit averages the force constants over their domains, and misses the harmonic forces by 0.8%. Heat that the spins carry is left out, and so is their scattering of phonons. That scattering would lower the lattice's part, above all where the spins are disordered. In our test at 300 K, MnF₂, MnO and MnTe, and NiO and Fe₂O₃ with a U, came out at 0.7 to 1.4 times their measured conductivities, but Cr₂O₃ at 3.4 times.", "The conductivity would be 18% higher without four-phonon scattering, and unchanged in the relaxation-time approximation.", "Our own correction for the longest sound waves, which phono3py's mesh samples poorly, gives 10% of the conductivity.", "Tunnelling isn't calculated again for the mean values without four-phonon scattering, with one isotope of each element and in grains, but is held at 0.56 W/(m K).", "By the fitted force constants, the lowest optical mode at Γ is 86 cm⁻¹, moving the atoms mostly perpendicular to c, with 70% of its kinetic energy on Sr (70% on Sr2) and 21% on Fe; and the lowest mode of the waves that double the cell, at the zone-boundary point q = (0, 0, 1), is 52 cm⁻¹, moving the atoms mostly perpendicular to c, with 56% of its kinetic energy on Sr (30% on Sr1 and 27% on Sr2), 24% on Fe and 19% on O (16% on O2).", "At 600 K its phonons are strongly damped. Heat then also shifts their frequencies, which is left out, and can change the value by a third or more.", "A separate calculation of its harmonic spectrum, by frozen waves, found no imaginary mode at its own wavevectors.", "The remaining notes are on the crystal's structure and ground state.", "Learned potentials relaxed some other structures of this formula and put them higher, and DFT didn't calculate them, so one may still be lower."]}, "run_times": {"this_property": ["Drawing of randomly displaced supercells: 1 s on 4 vCPUs (Intel Xeon).", "r²SCAN+U single point, 46 runs (spin-polarised): from 12 s (66 atoms, 2 k-points) to 2.3 min (110 atoms, 6 k-points) on 16 vCPUs, summing to 27 min.", "PBEsol+U single point (22 atoms, 32 k-points, spin-polarised): 15 s on 4 vCPUs (AMD EPYC).", "PBEsol+U single point (22 atoms, 128 k-points, spin-polarised): 14 s on 16 vCPUs (AMD EPYC).", "PBEsol+U relaxation (22 atoms, 32 k-points, spin-polarised, 6 steps): 12 s on 16 vCPUs (AMD EPYC).", "PBEsol+U single point with band energies, 2 runs (22 atoms, 128 k-points, spin-polarised): 15 s (bands at 28 k-points) and 18 s (bands at 62 k-points) on 16 vCPUs (AMD EPYC).", "PBEsol+U DFPT permittivity and Born charges with their ground state (22 atoms, 75 k-points, 144-point k-mesh for the field's response in a reduced basis, spin-polarised): 3.6 min on 16 vCPUs (AMD EPYC).", "phono3py and FourPhonon, phonon Boltzmann transport with three-phonon scattering and randomly sampled four-phonon processes, after a fit of force constants to given forces (11 atoms, 726 three-phonon q-points): 3.2 min on 16 vCPUs (AMD EPYC).", "Together these used 9.3 vCPU-hours."]}}